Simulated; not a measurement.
{"formula": "KPuVBr6", "space_group": "P-31c", "property": "relaxed structure and formation energy", "method": {"name": "r²SCAN+U (U = 1 eV on Pu and 1 eV on V)", "program": "dft", "known_error": "On 18 oxides and halides of Np and Pu in our tests, each left out of the fit of its elements' energies, it missed measured formation enthalpies by 0.04 eV per atom on average, but, partly against estimated enthalpies, it put some halides 0.05 to 0.27 too low."}, "notes": ["A learned potential took the relaxation's first steps, and DFT finished it. No distortion of lower symmetry was looked for, except any that an order of spins or orbitals brings, so the crystal may be unstable against one.", "The values with spin–orbit coupling rest on a further run, with no atom moved and the spins started along c. All the others leave it out.", "The hull is built from a list of measured and predicted phases of these elements, in the same method. Most of those were relaxed by a learned potential and then loosely by DFT, which in a few left the potential's cell as it was.", "The energies of the metals with a U, and of O₂, F₂ and Cl₂, each have a shift that is fitted to measured formation enthalpies.", "The density takes Pu's mass number as 244.", "The formation energy is relative to bcc K, Pu's fitted energy, V's fitted energy and solid Br₂.", "Our list of phases has no other structure of this formula, so none was compared.", "The moments on plutonium are the spins alone, without the orbital moment, which opposes the spin and is usually as large or larger. The real moments on plutonium, and their order, may be quite different, or they may vanish. With five 5f electrons plutonium's real moment is about 1 μB at most, and with six it is zero, so a larger spin here doesn't mean a larger real moment.", "Plutonium has no stable isotope, so this crystal is radioactive.", "The formation energy isn't corrected for spin–orbit coupling.", "In our tests on five chlorides and bromides, the gap in r²SCAN with a U was up to 1.5 eV too narrow.", "r²SCAN+U can choose the wrong magnetic order, or give one to a crystal that really has none."], "caution": "Some of these results are doubtful; see the notes after them.", "structure": {"cell": {"a": 7.179, "c": 14.284}, "sites": [["K", "2b", 0, 0, 0], ["Pu", "2c", "1/3", "2/3", 0.25], ["V", "2d", "2/3", "1/3", 0.25], ["Br", "12i", 0.0234, 0.3747, 0.64]], "relaxed_in": "r²SCAN+U (U = 1 eV on Pu and 1 eV on V)", "before_relaxation": {"source": "a calculated one from the Alexandria database", "space_group": "P-31c", "cell": {"a": 7.129, "c": 14.753}, "sites": [["K", "2b", 0, 0, 0], ["Pu", "2c", "1/3", "2/3", 0.25], ["V", "2d", "2/3", "1/3", 0.25], ["Br", "12i", 0.0295, 0.3765, 0.6438]]}}, "values": {"formation_energy_eV_per_atom": -1.725, "energy_above_hull_meV_per_atom": 26, "band_gap_eV": 1.46, "gap_is_direct": true, "least_direct_gap_eV": 1.46, "density_g_per_cm3": 4.24, "volume_Å3_per_atom": 35.42, "magnetic_order": "ferromagnetic", "kind_of_order_is_decided_in_this_method": false, "net_moment_μB_per_formula_unit": 8.0, "band_gap_with_spin_orbit_eV": 1.63, "dimensions_of_bonding": 3, "is_polar": false, "nearest_neighbours_Å": {"V–Br": 2.67, "Pu–Br": 2.89, "K–Br": 3.29}, "neighbours": {"K": "6 Br at 3.29 Å [KBr₆ octahedron, angles 87 to 93°]", "Pu": "6 Br at 2.89 Å [PuBr₆ octahedron, angles 80 to 95°]", "V": "6 Br at 2.67 Å [VBr₆ octahedron, angles 88 to 94°]", "Br": "1 V at 2.67 Å, 1 Pu at 2.89 Å and 1 K at 3.29 Å"}, "lowest_mixture_of_other_formulas": [{"formula": "K2PuBr5", "space_group": "Pnma", "share_of_atoms": 0.444, "formation_energy_eV_per_atom": -2.038, "structure_is_by_analogy": true}, {"formula": "VBr2", "space_group": "P-3m1", "share_of_atoms": 0.333, "formation_energy_eV_per_atom": -1.213, "structure_is_from": "the Materials Project"}, {"formula": "PuBr3", "space_group": "C2/m", "share_of_atoms": 0.222, "formation_energy_eV_per_atom": -1.983, "structure_is_from": "the Materials Project"}], "energy_above_that_mixture_meV_per_atom": 26}, "notes_on_the_results": {"notes": ["Through its 6 Br, Pu shares edges with 3 V. Through its 6 Br, V shares edges with 3 Pu. That count leaves out K.", "The magnetic order is undecided, since the lowest states are too close to rank with confidence.", "An order of the f orbitals shifts atoms by up to 0.02 Å, which is averaged out in the structure that is given.", "Occupations of the f and d shells' natural orbitals, out of 1 for each spin, with U = 1 eV on Pu and 1 eV on V: Pu, majority 1.00 × 2, 0.99 × 3, 0.08 × 2 and minority 0.04 × 2, 0.03, 0.01 × 3, 0.00; V, majority 0.99 × 2, 0.98, 0.16 × 2 and minority 0.12 × 2, 0.03 × 3. These 5f orbitals are found without spin–orbit coupling, which would mix them, so the real states are combinations of them.", "The electrons with a U may settle in several states, and this is the lowest that a search found in this cell. The orbitals with a U have less symmetry than the starting structure, and the atoms were free to follow.", "The band gap is direct, at L. Both edges of the gap belong to the majority spin. The valence bands are as high at a point near k = (0.45, −0.22, 0.37), to within 0.01 eV. The conduction bands are as low at M, to within 0.01 eV. Here k is in the reciprocal axes of the conventional cell."]}, "run_times": {"relaxation_and_ground_state": ["The learned potential PET-OMat, first guess at the structure, which DFT may not use (18 atoms): 7 s on 4 vCPUs (Intel Xeon).", "r²SCAN+U single point, 13 runs (18 atoms, spin-polarised): from 21 s (8 k-points, light settings) to 4.2 min (32 k-points) on 4 vCPUs (Intel Xeon), summing to 18 min.", "r²SCAN+U single point, 8 runs (36 atoms, spin-polarised, light settings): from 24 s (6 k-points) to 56 s (9 k-points) on 16 vCPUs (Intel Xeon), summing to 4.6 min.", "r²SCAN+U search for the lowest filling of the orbitals, 3 runs (18 atoms, 4 k-points, spin-polarised, light settings): 25 s to 8.8 min each on 4 vCPUs (Intel Xeon), summing to 16 min.", "r²SCAN+U relaxation, 6 runs (18 atoms, spin-polarised): from 1.7 min (16 k-points, 2 steps) to 6.5 min (16 k-points, 7 steps) on 16 vCPUs, summing to 24 min.", "r²SCAN+U single point with band energies, 4 runs (18 atoms, spin-polarised): from 55 s (12 k-points, bands at 16 k-points) to 3.9 min (75 k-points, bands at 45 k-points) on 16 vCPUs (Intel Xeon), summing to 10 min.", "r²SCAN+U+SOC single point with band energies, 2 runs (18 atoms, 12 k-points): 5.2 min (bands at 16 k-points) and 38 min (with a search for the band edges over many further k-points) on 16 vCPUs (Intel Xeon).", "Together these used 24 vCPU-hours."]}}